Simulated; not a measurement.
{"formula": "YPSe", "space_group": "Pnma", "property": "relaxed structure and formation energy", "method": {"name": "r²SCAN", "program": "dft", "known_error": "On compounds other than oxides and halides in our tests, it missed measured formation enthalpies by 0.06 eV per atom and volumes by 1.6% on average. Its competing phases and elements may have used any of our builds. Put on one zero, their energies agreed within 0.13 meV per atom in nine of ten, but about one magnetic run in fifty ended in another state."}, "notes": ["A learned potential took the relaxation's first steps, and DFT finished it. No distortion of lower symmetry was looked for, except any that an order of spins or orbitals brings, so the crystal may be unstable against one.", "The hull is built from a list of measured and predicted phases of these elements, in the same method. Most of those were relaxed by a learned potential and then loosely by DFT, which in a few left the potential's cell as it was.", "In our tests the cohesive energies of 22 transition metals missed by 0.4 eV per atom on average, and a compound carries its elements' errors in proportion.", "The formation energy is relative to hcp Y (ferromagnetic in r²SCAN, unlike the real metal; the moments lower that metal by about 40 meV per Y atom), black P (measured enthalpies usually start from red P or else from white P, which lies higher) and trigonal Se."], "caution": "Some of these results are doubtful; see the notes after them.", "values": {"formation_energy_eV_per_atom": -1.626, "energy_above_hull_meV_per_atom": 28, "cohesive_energy_eV_per_atom": 4.97, "band_gap_eV": 0.0, "states_at_fermi_level_per_eV_per_atom": 0.007, "unenhanced_sommerfeld_coefficient_mJ_per_K2_per_mol_of_atoms": 0.016, "density_g_per_cm3": 5.16, "volume_Å3_per_atom": 21.34, "magnetic_order": "none", "dimensions_of_bonding": 3, "is_polar": false, "nearest_neighbours_Å": {"P–P": 2.36, "Y–Se": 2.85}, "neighbours": {"Y": "5 Se (2 at 2.85, 2 at 2.87 and 1 at 3.11 Å) and 4 P (1 at 2.92 and 3 at 3.09 Å)", "P": "2 P at 2.36 Å (106° apart) and 4 Y (1 at 2.92 and 3 at 3.09 Å)", "Se": "5 Y (2 at 2.85, 2 at 2.87 and 1 at 3.11 Å)"}, "shortest_distances_of_other_pairs_Å": {"Y–Y": 3.77}, "lowest_mixture_of_other_formulas": [{"formula": "Y2Se3", "space_group": "Fddd", "share_of_atoms": 0.556, "formation_energy_eV_per_atom": -2.198, "structure_is_from": "the Materials Project"}, {"formula": "YP5", "space_group": "P2_1/m", "share_of_atoms": 0.333, "formation_energy_eV_per_atom": -0.655, "structure_is_from": "the Materials Project"}, {"formula": "YP", "space_group": "Fm-3m", "share_of_atoms": 0.111, "formation_energy_eV_per_atom": -1.872, "structure_is_from": "the Materials Project"}], "energy_above_that_mixture_meV_per_atom": 21}, "structure": {"cell": {"a": 17.418, "b": 3.774, "c": 3.895}, "sites": [["Y", "4c", 0.1348, 0.25, 0.2166], ["P", "4c", 0.0037, 0.25, 0.682], ["Se", "4c", 0.3131, 0.25, 0.2195]], "relaxed_in": "r²SCAN", "before_relaxation": {"source": "a guess, made by putting other elements into another crystal's structure, and relaxing or resizing it with learned potentials", "space_group": "Pnma", "cell": {"a": 17.412, "b": 3.791, "c": 3.894}, "sites": [["Y", "4c", 0.1351, 0.25, 0.2166], ["P", "4c", 0.0039, 0.25, 0.6773], ["Se", "4c", 0.3127, 0.25, 0.2214]]}}, "notes_on_the_results": {"notes": ["The states at the Fermi level are averaged over about 0.1 eV. The mesh of k-points doesn't resolve so few, so they and the Sommerfeld coefficient are only rough.", "Through its 4 P and 5 Se, Y shares faces with 4 Y, edges with 8 Y, and corners with 4 Y.", "The crystal lies 28 meV per atom above another structure of this formula, one built by analogy with a form of YPS, in space group Pnma too but with its atoms arranged differently. That structure has a formation energy of −1.655 eV per atom and 21.7 Å³ per atom, and is listed with 24 atoms in its primitive cell. On its own mesh of k-points, that structure's gap is 0.7 eV in r²SCAN (a full calculation, which looks between those k-points, may find it up to 1 eV narrower, or closed).", "The relaxed crystal is itself among the listed phases, one built by analogy with a form of YAsSe.", "No moments survive from a start with parallel spins.", "Any gap is under 0.05 eV, as the valence and conduction bands touch or nearly do.", "Its bands, in r²SCAN, touch or overlap only slightly, and that functional can close a real gap."]}, "run_times": {"relaxation_and_ground_state": ["The learned potential PET-MAD, first guess at the structure, which DFT may not use (12 atoms): 9 s on 4 vCPUs (AMD EPYC).", "r²SCAN single point, 3 runs (12 atoms): from 14 s (160 k-points) to 27 s (192 k-points) on 4 vCPUs (AMD EPYC), summing to 60 s.", "r²SCAN relaxation (12 atoms, 72 k-points, 7 steps): 23 s on 4 vCPUs (AMD EPYC).", "r²SCAN single point with band energies, 2 runs (12 atoms, 80 k-points): 9 s (bands at 117 k-points) and 15 s (bands at 542 k-points) on 16 vCPUs (AMD EPYC).", "r²SCAN single point with band energies, 4 runs (12 atoms, 80 k-points): from 12 s (bands at 17 k-points) to 19 s (bands at 49 k-points) on 4 vCPUs (AMD EPYC), summing to 66 s.", "Together these used 17 vCPU-minutes."]}}